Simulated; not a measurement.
{"material": "Ni(111) on Ti-ended CaTiO₃(010) (orthorhombic perovskite structure)", "family": "metal films on oxides and halides", "design": {"metal": "Ni(111)", "substrate": "CaTiO3(010):Ti"}, "interface": "Ni(111) on Ti-ended CaTiO₃(010) (orthorhombic perovskite structure)", "metal_structure": "fcc", "model": "A clean film on a clean face, at 0 K. It is strained to a common cell with at least six of its atoms to a layer, and never to a smaller one or a multiple of that, even where the two lattices match, so it usually meets the face at many different sites. The work of adhesion is the work to part them, or twice the metal's surface energy if that is less. The contact angle follows from it by the Young–Dupré equation.", "method": "r²SCAN+rVV10 with PAW at 450 eV, in the DFT code. The learned potential PET-MAD searched for the face's reconstruction and the film's placing, and DFT relaxed the lowest that it found, with the ceramic's lower half held and the film's outer layers rigid. There is no dipole correction. Each material's crystal and surface energy, and an insulator's band edges, were calculated once beforehand, and aren't among this design's timed runs.", "check_against_measurements": {"summary": "The work of adhesion was compared with published wetting, mostly read at second hand (Harding 1970, Ogino 1973, Li 1992, Gladkikh 2015, and others). Nearly all is of liquid drops, whose works were divided by 0.78, the median ratio of the liquids' measured tensions to the calculated surface energies. On 46 pairs, changes were 0.73 J/m² off, against 0.84 for predicting none, but changes of substrate alone were no better than predicting none, and Fe, Co and Ni on silica came out about 1 J/m² too low. So the least change is supported only for a change of metal. A single contact angle, fitted to all pairs, does better, at 0.60. Pairs that reacted in the laboratory were left out, though some are allowed here, such as Ti on MgO. The angle was not scored, and the height and the barrier are unchecked. Three pairs that were found later, on Y₂O₃ and BaTiO₃, were missed by 0.4 to 0.6 J/m², and leave those figures nearly as they are. Only 16 of the listed crystals were compared, so the rest are unchecked, as are films of Sb, Bi and compounds.", "properties": {"work of adhesion": {"bar": "missed, with an error in a change of 0.73 J/m² where at most 0.45 was allowed, and 73% of signs right where 80% were needed", "least_change_taken_as_resolved": "0.8 J/m²"}}, "failed": {"a work of adhesion's change between two substrates": "an error in a change of 0.68 J/m², against a bar of 0.45 and 0.60 for predicting no change"}}, "known_limit": "The work to part is the strained film's, while the metal's surface energy is the unstrained one. The contact angle, the cap on the work of adhesion and any interface energy therefore mix the two, and may be biased where the strain changes the film's area by over 5%, as it does in this cell. The size of that bias wasn't calculated.", "warnings": ["This face's ending names its highest atoms, or an ionic crystal's highest cation, which needn't make up its whole outer plane.", "A barrier below about 1 eV may be no barrier at all, since r²SCAN's Fermi level stops near its own conduction edge, which lies up to 0.8 eV below HSE06's.", "The pair was screened for reactions by a potential with no spin, which can miss this metal's.", "There is no Hubbard U, and no spin unless the metal is a magnet, so electrons that pass to the oxide's cations are poorly described."], "work_of_adhesion_J_per_m2": 1.65, "work_to_part_J_per_m2": 1.65, "work_to_part_before_sides_relax_J_per_m2": 2.23, "work_to_part_by_PET_MAD_J_per_m2": 1.23, "given_back_as_sides_relax_J_per_m2": {"film": 0.17, "ceramic": 0.4}, "contact_angle_degrees": 109, "metal_surface_energy_J_per_m2": 2.47, "ceramic_surface_energy_mean_of_both_faces_J_per_m2": 1.47, "first_layer_above_highest_ceramic_atom_angstrom": 1.61, "first_layer_to_nearest_ceramic_atom": {"Ni–Ca": {"least_angstrom": 3.94, "mean_angstrom": 4.33, "film_atoms": 21, "film_atoms_near_the_least": 11, "near_means_within_angstrom": 0.35}, "Ni–O": {"least_angstrom": 1.93, "mean_angstrom": 2.33, "film_atoms": 21, "film_atoms_near_the_least": 13, "near_means_within_angstrom": 0.35}, "Ni–Ti": {"least_angstrom": 2.36, "mean_angstrom": 2.71, "film_atoms": 21, "film_atoms_near_the_least": 11, "near_means_within_angstrom": 0.35}}, "in_the_top_angstrom_of_a_cell_of_the_bare_face": "4 O and 2 Ti", "area_angstrom2": 116.3, "film_principal_strains": [0.0675, -0.0028], "angle_as_laid_between_film_shortest_in_plane_bond_and_face_shortest_repeat_degrees": 11.5, "k_mesh": [3, 2, 1], "electron_barrier_with_HSE06_edges_eV": 0.6, "ceramic_HSE06_gap_on_its_mesh_eV": 3.94, "barrier_range_over_the_middle_atoms_eV": 0.29, "barrier_definition": "The bulk's HSE06 conduction edge, lined up on the electrostatic potential at the slab's middle atoms, less the slab's r²SCAN+rVV10 Fermi level. The range is the span of those atoms' line-ups. That span is between single sites of a thin, relaxed slab, and isn't the mean's error. In 173 test designs the innermost atoms alone moved the mean by at most about 0.25 eV.", "bulk_HSE06_and_r2SCAN_edges_seconds_on_16_CPUs": 83, "crystals": ["CaTiO₃ is indexed in Pnma, with a = 5.435 Å, b = 7.608 Å, c = 5.350 Å, as DFT relaxed it. It started from the Crystallography Open Database's entry 1567488, which PET-MAD relaxed first."], "structure_relaxed_by_PET_MAD": {"cell_angstrom": [[5.35, 5.435, 0.0], [-10.701, 10.869, 0.0], [0.0, 0.0, 32.385]], "elements": ["Ca", "Ca", "Ca", "Ca", "Ca", "Ca", "Ca", "Ca", "O", "O", "O", "O", "O", "O", "O", "O", "O", "O", "O", "O", "O", "O", "O", "O", "Ti", "Ti", "Ti", "Ti", "Ti", "Ti", "Ti", "Ti", "O", "O", "O", "O", "O", "O", "O", "O", "Ca", "Ca", "Ca", "Ca", "Ca", "Ca", "Ca", "Ca", "O", "O", "O", "O", "O", "O", "O", "O", "O", "O", "O", "O", "O", "O", "O", "O", "Ti", "Ti", "Ti", "Ti", "Ti", "Ti", "Ti", "Ti", "O", "O", "O", "O", "O", "O", "O", "O", "Ca", "Ca", "Ca", "Ca", "Ca", "Ca", "Ca", "Ca", "O", "O", "O", "O", "O", "O", "O", "O", "O", "O", "O", "O", "O", "O", "O", "O", "Ti", "Ti", "Ti", "Ti", "Ti", "Ti", "Ti", "Ti", "O", "O", "O", "O", "O", "O", "O", "O", "Ca", "Ca", "Ca", "Ca", "Ca", "Ca", "Ca", "Ca", "O", "O", "O", "O", "O", "O", "O", "O", "O", "O", "O", "O", "O", "O", "O", "O", "Ti", "Ti", "Ti", "Ti", "Ti", "Ti", "Ti", "Ti", "O", "O", "O", "O", "O", "O", "O", "O", "Ni", "Ni", "Ni", "Ni", "Ni", "Ni", "Ni", "Ni", "Ni", "Ni", "Ni", "Ni", "Ni", "Ni", "Ni", "Ni", "Ni", "Ni", "Ni", "Ni", "Ni", "Ni", "Ni", "Ni", "Ni", "Ni", "Ni", "Ni", "Ni", "Ni", "Ni", "Ni", "Ni", "Ni", "Ni", "Ni", "Ni", "Ni", "Ni", "Ni", "Ni", "Ni", "Ni", "Ni", "Ni", "Ni", "Ni", "Ni", "Ni", "Ni", "Ni", "Ni", "Ni", "Ni", "Ni", "Ni", "Ni", "Ni", "Ni", "Ni", "Ni", "Ni", "Ni", "Ni", "Ni", "Ni", "Ni", "Ni", "Ni", "Ni", "Ni", "Ni", "Ni", "Ni", "Ni", "Ni", "Ni", "Ni", "Ni", "Ni", "Ni", "Ni", "Ni", "Ni"], "positions_angstrom": [[-2.589, 5.704, 5.69], [-2.589, 11.138, 5.69], [-7.94, 11.138, 5.69], [2.761, 5.704, 5.69], [-5.434, 8.421, 5.691], [-5.434, 13.856, 5.691], [-0.084, 2.986, 5.691], [-0.084, 8.421, 5.691], [-2.329, 8.019, 5.5], [-7.679, 8.019, 5.5], [-7.679, 13.454, 5.5], [-2.329, 2.584, 5.5], [-0.345, 10.736, 5.5], [-5.696, 10.736, 5.5], [5.006, 5.302, 5.5], [-0.345, 5.302, 5.5], [-3.752, 9.766, 7.121], [-9.102, 9.766, 7.121], [1.599, 4.331, 7.121], [-3.752, 4.331, 7.121], [-4.272, 7.048, 7.121], [-4.272, 12.483, 7.121], [1.079, 1.613, 7.121], [1.079, 7.048, 7.121], [-2.675, 8.206, 7.351], [-8.026, 8.206, 7.351], [2.675, 2.772, 7.351], [-2.675, 2.772, 7.351], [-5.349, 5.489, 7.351], [-5.349, 10.924, 7.351], [0.002, 0.054, 7.351], [0.002, 5.489, 7.351], [-1.594, 6.518, 7.67], [-1.594, 11.953, 7.67], [-6.944, 11.953, 7.67], [3.757, 6.518, 7.67], [-1.079, 9.235, 7.67], [-6.43, 9.235, 7.67], [-6.43, 14.67, 7.67], [-1.079, 3.801, 7.67], [-2.64, 10.64, 9.345], [-7.991, 10.64, 9.345], [2.71, 5.206, 9.345], [-2.64, 5.206, 9.345], [-0.034, 7.923, 9.345], [-5.385, 7.923, 9.345], [-5.385, 13.358, 9.345], [-0.034, 2.488, 9.345], [-3.073, 8.249, 9.313], [-3.073, 13.683, 9.313], [2.278, 2.814, 9.313], [2.278, 8.249, 9.313], [-4.952, 5.531, 9.313], [-4.952, 10.966, 9.313], [-10.303, 10.966, 9.313], [0.398, 5.531, 9.313], [-1.118, 9.291, 10.911], [-6.469, 9.291, 10.911], [-6.469, 14.726, 10.911], [-1.118, 3.857, 10.911], [-1.557, 6.574, 10.911], [-1.557, 12.009, 10.911], [-6.907, 12.009, 10.911], [3.794, 6.574, 10.911], [0.005, 10.854, 11.201], [-5.346, 10.854, 11.201], [-5.346, 16.288, 11.201], [0.005, 5.419, 11.201], [-2.68, 8.137, 11.201], [-2.68, 13.571, 11.201], [-8.031, 13.571, 11.201], [2.67, 8.137, 11.201], [-4.233, 7.013, 11.523], [-4.233, 12.448, 11.523], [1.117, 1.579, 11.523], [1.117, 7.013, 11.523], [-3.793, 9.731, 11.523], [-9.143, 9.731, 11.523], [1.558, 4.296, 11.523], [-3.793, 4.296, 11.523], [-2.713, 5.663, 13.116], [-2.739, 11.102, 13.121], [-8.069, 11.078, 13.131], [2.628, 5.647, 13.118], [-5.304, 8.38, 13.132], [-5.292, 13.804, 13.132], [0.051, 2.931, 13.131], [0.035, 8.369, 13.116], [-2.274, 8.049, 13.136], [-7.614, 8.04, 13.156], [-7.606, 13.466, 13.152], [-2.254, 2.594, 13.143], [-0.417, 10.778, 13.154], [-5.762, 10.768, 13.144], [4.949, 5.322, 13.168], [-0.411, 5.302, 13.128], [-3.791, 9.726, 14.725], [-9.131, 9.72, 14.767], [1.571, 4.266, 14.742], [-3.787, 4.293, 14.718], [-4.23, 7.006, 14.789], [-4.223, 12.439, 14.741], [1.119, 1.563, 14.777], [1.136, 6.983, 14.686], [-2.684, 8.191, 15.01], [-8.006, 8.186, 15.038], [2.69, 2.726, 15.01], [-2.68, 2.724, 14.993], [-5.385, 5.435, 15.005], [-5.361, 10.91, 15.028], [-0.015, 0.003, 15.042], [-0.017, 5.455, 15.004], [-1.546, 6.575, 15.302], [-1.536, 12.005, 15.404], [-6.907, 11.995, 15.37], [3.805, 6.571, 15.395], [-1.1, 9.292, 15.334], [-6.46, 9.283, 15.352], [-6.455, 14.714, 15.388], [-1.133, 3.842, 15.344], [-2.645, 10.689, 17.007], [-7.938, 10.646, 17.01], [2.685, 5.204, 16.947], [-2.631, 5.188, 16.847], [-0.127, 7.912, 16.972], [-5.354, 7.932, 16.942], [-5.387, 13.381, 17.036], [-0.032, 2.493, 16.946], [-3.03, 8.325, 16.937], [-3.075, 13.677, 16.993], [2.312, 2.788, 16.972], [2.142, 8.284, 16.937], [-4.954, 5.468, 17.014], [-4.952, 10.999, 16.949], [-10.258, 10.912, 17.022], [0.404, 5.544, 16.895], [-1.008, 9.235, 18.824], [-6.492, 9.347, 18.435], [-6.567, 14.832, 18.738], [-1.237, 3.903, 18.406], [-1.612, 6.594, 18.377], [-1.537, 11.95, 18.776], [-6.817, 12.109, 18.756], [3.794, 6.637, 18.445], [-5.255, 5.36, 18.87], [-5.306, 10.759, 18.849], [-10.723, 10.847, 18.89], [-0.096, 5.374, 18.758], [-2.694, 8.06, 18.836], [-2.64, 13.497, 18.888], [2.616, 2.69, 18.846], [2.651, 8.057, 18.744], [-4.362, 7.173, 19.089], [-4.205, 12.446, 19.076], [1.075, 1.64, 19.169], [0.982, 7.065, 19.085], [-3.656, 9.799, 19.047], [-9.106, 9.766, 19.346], [1.471, 4.332, 19.048], [-3.696, 4.376, 19.432], [2.08, 15.13, 20.895], [-1.452, 11.561, 20.806], [-4.011, 12.077, 20.921], [0.53, 13.119, 20.899], [-2.076, 13.79, 21.205], [-4.614, 14.41, 20.969], [-7.058, 14.817, 20.846], [-0.356, 15.479, 21.167], [-2.857, 16.027, 20.96], [-5.471, 16.67, 21.242], [-7.834, 17.181, 21.038], [-10.32, 17.75, 20.882], [-1.197, 17.798, 20.777], [-3.746, 18.33, 20.994], [-6.146, 18.991, 21.076], [-8.56, 19.528, 21.07], [-0.783, 9.146, 20.809], [-4.226, 20.764, 20.904], [-6.748, 21.343, 21.082], [1.403, 10.882, 21.063], [3.046, 12.716, 21.161], [3.407, 14.223, 22.924], [-0.209, 10.559, 22.854], [-2.717, 11.095, 22.865], [1.61, 12.316, 22.974], [-0.862, 12.865, 22.942], [-3.529, 13.375, 22.981], [-6.01, 13.871, 22.842], [0.907, 14.641, 22.959], [-1.725, 15.224, 23.032], [-4.219, 15.718, 22.998], [-6.839, 16.183, 23.001], [-9.311, 16.769, 22.918], [0.089, 17.008, 22.928], [-2.432, 17.522, 22.888], [-4.983, 18.086, 23.034], [-7.539, 18.574, 22.974], [-10.121, 19.148, 22.902], [-3.166, 19.833, 22.884], [-5.666, 20.403, 22.948], [-8.242, 20.914, 23.014], [-6.409, 22.744, 22.956], [-0.78, 7.833, 24.884], [1.004, 9.645, 24.884], [-1.544, 10.163, 24.884], [2.787, 11.457, 24.884], [0.24, 11.974, 24.884], [-2.308, 12.492, 24.884], [-4.856, 13.009, 24.884], [2.023, 13.786, 24.884], [-0.525, 14.303, 24.884], [-3.073, 14.821, 24.884], [-5.62, 15.338, 24.884], [-8.168, 15.856, 24.884], [1.259, 16.115, 24.884], [-1.289, 16.632, 24.884], [-3.837, 17.15, 24.884], [-6.385, 17.668, 24.884], [-8.933, 18.185, 24.884], [-2.054, 18.962, 24.884], [-4.601, 19.479, 24.884], [-7.149, 19.997, 24.884], [-5.366, 21.808, 24.884], [2.363, 15.166, 26.885], [-1.204, 11.543, 26.885], [-3.752, 12.06, 26.885], [0.579, 13.354, 26.885], [-1.968, 13.872, 26.885], [-4.516, 14.39, 26.885], [-7.064, 14.907, 26.885], [-0.185, 15.684, 26.885], [-2.733, 16.201, 26.885], [-5.281, 16.719, 26.885], [-7.829, 17.236, 26.885], [-10.376, 17.754, 26.885], [-0.949, 18.013, 26.885], [-3.497, 18.53, 26.885], [-6.045, 19.048, 26.885], [-8.593, 19.566, 26.885], [-0.44, 9.214, 26.885], [-4.262, 20.859, 26.885], [-6.809, 21.377, 26.885], [1.344, 11.025, 26.885], [3.127, 12.837, 26.885]]}, "structure_relaxed_by_DFT": {"cell_angstrom": [[5.35, 5.435, 0.0], [-10.701, 10.869, 0.0], [0.0, 0.0, 32.385]], "elements": ["Ca", "Ca", "Ca", "Ca", "Ca", "Ca", "Ca", "Ca", "O", "O", "O", "O", "O", "O", "O", "O", "O", "O", "O", "O", "O", "O", "O", "O", "Ti", "Ti", "Ti", "Ti", "Ti", "Ti", "Ti", "Ti", "O", "O", "O", "O", "O", "O", "O", "O", "Ca", "Ca", "Ca", "Ca", "Ca", "Ca", "Ca", "Ca", "O", "O", "O", "O", "O", "O", "O", "O", "O", "O", "O", "O", "O", "O", "O", "O", "Ti", "Ti", "Ti", "Ti", "Ti", "Ti", "Ti", "Ti", "O", "O", "O", "O", "O", "O", "O", "O", "Ca", "Ca", "Ca", "Ca", "Ca", "Ca", "Ca", "Ca", "O", "O", "O", "O", "O", "O", "O", "O", "O", "O", "O", "O", "O", "O", "O", "O", "Ti", "Ti", "Ti", "Ti", "Ti", "Ti", "Ti", "Ti", "O", "O", "O", "O", "O", "O", "O", "O", "Ca", "Ca", "Ca", "Ca", "Ca", "Ca", "Ca", "Ca", "O", "O", "O", "O", "O", "O", "O", "O", "O", "O", "O", "O", "O", "O", "O", "O", "Ti", "Ti", "Ti", "Ti", "Ti", "Ti", "Ti", "Ti", "O", "O", "O", "O", "O", "O", "O", "O", "Ni", "Ni", "Ni", "Ni", "Ni", "Ni", "Ni", "Ni", "Ni", "Ni", "Ni", "Ni", "Ni", "Ni", "Ni", "Ni", "Ni", "Ni", "Ni", "Ni", "Ni", "Ni", "Ni", "Ni", "Ni", "Ni", "Ni", "Ni", "Ni", "Ni", "Ni", "Ni", "Ni", "Ni", "Ni", "Ni", "Ni", "Ni", "Ni", "Ni", "Ni", "Ni", "Ni", "Ni", "Ni", "Ni", "Ni", "Ni", "Ni", "Ni", "Ni", "Ni", "Ni", "Ni", "Ni", "Ni", "Ni", "Ni", "Ni", "Ni", "Ni", "Ni", "Ni", "Ni", "Ni", "Ni", "Ni", "Ni", "Ni", "Ni", "Ni", "Ni", "Ni", "Ni", "Ni", "Ni", "Ni", "Ni", "Ni", "Ni", "Ni", "Ni", "Ni", "Ni"], "positions_angstrom": [[-2.589, 5.704, 5.69], [-2.589, 11.138, 5.69], [-7.94, 11.138, 5.69], [2.761, 5.704, 5.69], [-5.434, 8.421, 5.691], [-5.434, 13.856, 5.691], [-0.084, 2.986, 5.691], [-0.084, 8.421, 5.691], [-2.329, 8.019, 5.5], [-7.679, 8.019, 5.5], [-7.679, 13.454, 5.5], [-2.329, 2.584, 5.5], [-0.345, 10.736, 5.5], [-5.696, 10.736, 5.5], [5.006, 5.302, 5.5], [-0.345, 5.302, 5.5], [-3.752, 9.766, 7.121], [-9.102, 9.766, 7.121], [1.599, 4.331, 7.121], [-3.752, 4.331, 7.121], [-4.272, 7.048, 7.121], [-4.272, 12.483, 7.121], [1.079, 1.613, 7.121], [1.079, 7.048, 7.121], [-2.675, 8.206, 7.351], [-8.026, 8.206, 7.351], [2.675, 2.772, 7.351], [-2.675, 2.772, 7.351], [-5.349, 5.489, 7.351], [-5.349, 10.924, 7.351], [0.002, 0.054, 7.351], [0.002, 5.489, 7.351], [-1.594, 6.518, 7.67], [-1.594, 11.953, 7.67], [-6.944, 11.953, 7.67], [3.757, 6.518, 7.67], [-1.079, 9.235, 7.67], [-6.43, 9.235, 7.67], [-6.43, 14.67, 7.67], [-1.079, 3.801, 7.67], [-2.64, 10.64, 9.345], [-7.991, 10.64, 9.345], [2.71, 5.206, 9.345], [-2.64, 5.206, 9.345], [-0.034, 7.923, 9.345], [-5.385, 7.923, 9.345], [-5.385, 13.358, 9.345], [-0.034, 2.488, 9.345], [-3.073, 8.249, 9.313], [-3.073, 13.683, 9.313], [2.278, 2.814, 9.313], [2.278, 8.249, 9.313], [-4.952, 5.531, 9.313], [-4.952, 10.966, 9.313], [-10.303, 10.966, 9.313], [0.398, 5.531, 9.313], [-1.118, 9.291, 10.911], [-6.469, 9.291, 10.911], [-6.469, 14.726, 10.911], [-1.118, 3.857, 10.911], [-1.557, 6.574, 10.911], [-1.557, 12.009, 10.911], [-6.907, 12.009, 10.911], [3.794, 6.574, 10.911], [0.005, 10.854, 11.201], [-5.346, 10.854, 11.201], [-5.346, 16.288, 11.201], [0.005, 5.419, 11.201], [-2.68, 8.137, 11.201], [-2.68, 13.571, 11.201], [-8.031, 13.571, 11.201], [2.67, 8.137, 11.201], [-4.233, 7.013, 11.523], [-4.233, 12.448, 11.523], [1.117, 1.579, 11.523], [1.117, 7.013, 11.523], [-3.793, 9.731, 11.523], [-9.143, 9.731, 11.523], [1.558, 4.296, 11.523], [-3.793, 4.296, 11.523], [-2.71, 5.673, 13.115], [-2.743, 11.114, 13.121], [-8.068, 11.077, 13.135], [2.646, 5.642, 13.117], [-5.312, 8.386, 13.133], [-5.274, 13.816, 13.135], [0.06, 2.93, 13.129], [0.038, 8.372, 13.116], [-2.265, 8.054, 13.112], [-7.619, 8.048, 13.134], [-7.592, 13.474, 13.131], [-2.244, 2.598, 13.12], [-0.421, 10.78, 13.127], [-5.76, 10.772, 13.123], [4.954, 5.326, 13.147], [-0.411, 5.304, 13.108], [-3.789, 9.726, 14.7], [-9.133, 9.721, 14.754], [1.574, 4.267, 14.714], [-3.782, 4.294, 14.689], [-4.222, 7.005, 14.753], [-4.221, 12.438, 14.724], [1.124, 1.566, 14.732], [1.14, 6.988, 14.662], [-2.68, 8.189, 15.001], [-8.002, 8.174, 15.055], [2.709, 2.718, 14.997], [-2.661, 2.713, 14.975], [-5.371, 5.431, 14.978], [-5.35, 10.902, 15.02], [0.017, 0.005, 15.051], [0.01, 5.448, 14.982], [-1.533, 6.572, 15.281], [-1.533, 11.996, 15.377], [-6.912, 11.982, 15.352], [3.796, 6.573, 15.372], [-1.094, 9.288, 15.311], [-6.448, 9.272, 15.326], [-6.452, 14.708, 15.38], [-1.123, 3.838, 15.333], [-2.63, 10.681, 17.008], [-7.938, 10.642, 17.024], [2.731, 5.18, 16.945], [-2.608, 5.188, 16.814], [-0.124, 7.903, 16.934], [-5.349, 7.925, 16.93], [-5.366, 13.366, 17.038], [-0.024, 2.479, 16.945], [-3.029, 8.305, 16.907], [-3.057, 13.659, 16.962], [2.295, 2.763, 16.937], [2.144, 8.285, 16.908], [-4.92, 5.472, 16.962], [-4.934, 10.976, 16.924], [-10.256, 10.965, 16.977], [0.445, 5.534, 16.868], [-0.997, 9.24, 18.748], [-6.475, 9.338, 18.408], [-6.562, 14.833, 18.605], [-1.221, 3.905, 18.395], [-1.58, 6.59, 18.322], [-1.496, 11.941, 18.732], [-6.792, 12.114, 18.726], [3.784, 6.647, 18.469], [-5.248, 5.345, 18.784], [-5.274, 10.744, 18.827], [-10.702, 10.82, 18.885], [-0.062, 5.379, 18.7], [-2.678, 8.042, 18.811], [-2.613, 13.496, 18.892], [2.629, 2.688, 18.787], [2.636, 8.067, 18.692], [-4.334, 7.147, 19.067], [-4.168, 12.416, 19.049], [1.107, 1.641, 19.134], [0.989, 7.06, 19.06], [-3.63, 9.778, 19.023], [-9.118, 9.754, 19.23], [1.496, 4.334, 19.025], [-3.699, 4.362, 19.376], [2.141, 15.118, 20.914], [-1.395, 11.559, 20.851], [-3.962, 12.055, 20.938], [0.537, 13.189, 20.906], [-2.05, 13.812, 21.185], [-4.579, 14.393, 20.962], [-7.053, 14.829, 20.92], [-0.368, 15.536, 21.143], [-2.861, 16.045, 20.952], [-5.46, 16.674, 21.208], [-7.834, 17.201, 21.003], [-10.353, 17.735, 20.898], [-1.162, 17.853, 20.828], [-3.706, 18.35, 21.001], [-6.132, 19.002, 21.045], [-8.591, 19.563, 21.054], [-0.733, 9.154, 20.829], [-4.245, 20.768, 20.919], [-6.781, 21.351, 21.058], [1.365, 10.923, 21.043], [3.064, 12.734, 21.144], [3.398, 14.208, 22.94], [-0.201, 10.559, 22.871], [-2.721, 11.089, 22.893], [1.597, 12.343, 22.976], [-0.885, 12.872, 22.958], [-3.52, 13.388, 22.982], [-6.007, 13.886, 22.884], [0.877, 14.669, 22.959], [-1.73, 15.226, 23.036], [-4.224, 15.73, 22.997], [-6.834, 16.218, 23.005], [-9.31, 16.772, 22.928], [0.082, 17.009, 22.945], [-2.45, 17.531, 22.913], [-4.994, 18.088, 23.032], [-7.556, 18.591, 22.949], [-10.116, 19.137, 22.914], [-3.187, 19.841, 22.914], [-5.699, 20.411, 22.95], [-8.266, 20.933, 23.018], [-6.427, 22.736, 22.964], [-0.794, 7.836, 24.911], [0.989, 9.647, 24.911], [-1.559, 10.165, 24.911], [2.772, 11.459, 24.911], [0.225, 11.976, 24.911], [-2.323, 12.494, 24.911], [-4.871, 13.012, 24.911], [2.008, 13.788, 24.911], [-0.54, 14.306, 24.911], [-3.088, 14.823, 24.911], [-5.635, 15.341, 24.911], [-8.183, 15.858, 24.911], [1.244, 16.117, 24.911], [-1.304, 16.635, 24.911], [-3.852, 17.152, 24.911], [-6.4, 17.67, 24.911], [-8.948, 18.188, 24.911], [-2.068, 18.964, 24.911], [-4.616, 19.482, 24.911], [-7.164, 19.999, 24.911], [-5.381, 21.811, 24.911], [2.348, 15.168, 26.912], [-1.219, 11.545, 26.912], [-3.767, 12.063, 26.912], [0.564, 13.357, 26.912], [-1.983, 13.874, 26.912], [-4.531, 14.392, 26.912], [-7.079, 14.91, 26.912], [-0.2, 15.686, 26.912], [-2.748, 16.203, 26.912], [-5.296, 16.721, 26.912], [-7.844, 17.239, 26.912], [-10.391, 17.756, 26.912], [-0.964, 18.015, 26.912], [-3.512, 18.533, 26.912], [-6.06, 19.05, 26.912], [-8.608, 19.568, 26.912], [-0.455, 9.216, 26.912], [-4.276, 20.862, 26.912], [-6.824, 21.379, 26.912], [1.329, 11.028, 26.912], [3.112, 12.839, 26.912]]}, "notes_on_the_results": {"warnings": ["The ceramic's top, from which the height is taken, is at its highest O, and 0.29 Å above the bare face's. Of the atoms in its outer 1 Å, 5 of 16 O have risen by 0.14 to 0.29 Å, 3 of 8 Ti have risen by 0.10 to 0.17 Å and 3 of 16 O have sunk by 0.15 to 0.24 Å. The rest have kept their heights within 0.1 Å."]}, "run_times": ["search of a film's placings with PET-MAD (244 atoms): 679 s on 16 vCPUs (AMD EPYC).", "r²SCAN+rVV10 relaxation of a slab (244 atoms): 1,014 s on 60 vCPUs (Intel Xeon).", "r²SCAN+rVV10 relaxation of a slab, 4 runs (84 to 160 atoms): 196 to 3,438 s each on 16 vCPUs (AMD EPYC, Intel Xeon).", "r²SCAN+rVV10 levels of a slab (244 atoms): 318 s on 60 vCPUs (AMD EPYC)."]}